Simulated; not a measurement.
{"formula": "Gd3GaO", "space_group": "Pm-3m", "property": "relaxed structure and formation energy", "method": {"name": "r²SCAN", "program": "dft", "known_error": "On compounds other than oxides and halides in our tests, it missed measured formation enthalpies by 0.06 eV per atom and volumes by 1.6% on average. Its competing phases and elements may have used one too. Put on one zero, their energies agreed within 0.13 meV per atom in nine of ten, but about one magnetic run in fifty ended in another state."}, "notes": ["A learned potential took the relaxation's first steps, and DFT finished it. No distortion of lower symmetry was looked for, except any that an order of spins or orbitals brings, so the crystal may be unstable against one.", "The hull is built from a list of measured and predicted phases of these elements, in the same method. Most of those were relaxed by a learned potential and then loosely by DFT, which in a few left the potential's cell as it was.", "The states at the Fermi level are averaged over about 0.1 eV.", "Our list of phases has no other structure of this formula, so none was compared.", "r²SCAN can choose the wrong magnetic order in a metal."], "caution": "Some of these results are doubtful; see the notes after them.", "values": {"formation_energy_eV_per_atom": -1.48, "energy_above_hull_meV_per_atom": 55, "cohesive_energy_eV_per_atom": 5.03, "band_gap_eV": 0.0, "states_at_fermi_level_per_eV_per_atom": 0.41, "unenhanced_sommerfeld_coefficient_mJ_per_K2_per_mol_of_atoms": 0.98, "density_g_per_cm3": 8.61, "volume_Å3_per_atom": 21.5, "magnetic_order": "antiferromagnetic", "kind_of_order_is_decided_in_this_method": true, "net_moment_μB_per_formula_unit": 0.0, "dimensions_of_bonding": 3, "is_polar": false, "nearest_neighbours_Å": {"Gd–O": 2.38, "Gd–Ga": 3.36}, "neighbours": {"Gd": "2 O at 2.38 Å (180° apart), 8 Gd at 3.36 Å and 4 Ga at 3.36 Å", "Ga": "12 Gd at 3.36 Å [cuboctahedron]", "O": "6 Gd at 2.38 Å [OGd₆ octahedron]"}, "lowest_mixture_of_other_formulas": [{"formula": "Gd2Ga", "space_group": "Pnma", "share_of_atoms": 0.6, "formation_energy_eV_per_atom": -0.49, "structure_is_by_analogy": true}, {"formula": "Gd2O3", "space_group": "Ia-3", "share_of_atoms": 0.333, "formation_energy_eV_per_atom": -3.722, "structure_is_from": "the Materials Project"}, {"formula": "Gd", "share_of_atoms": 0.067}], "energy_above_that_mixture_meV_per_atom": 55}, "structure": {"cell": {"a": 4.755}, "sites": [["Gd", "3c", 0, 0.5, 0.5], ["Ga", "1a", 0, 0, 0], ["O", "1b", 0.5, 0.5, 0.5]], "relaxed_in": "r²SCAN", "before_relaxation": {"source": "a calculated one, made by putting other elements into a structure from the Materials Project or the Crystallography Open Database and relaxing it with the learned potential PET-OMat", "space_group": "Pm-3m", "cell": {"a": 4.776}, "sites": [["Gd", "3c", 0, 0.5, 0.5], ["Ga", "1a", 0, 0, 0], ["O", "1b", 0.5, 0.5, 0.5]]}}, "notes_on_the_results": {"notes": ["The formation energy is relative to ferromagnetic hcp Gd, α-Ga and O₂ molecules.", "In its magnetic order, a distortion strains the crystal by up to 1.5%, which is averaged out in the structure that is given."]}, "run_times": {"relaxation_and_ground_state": ["r²SCAN single point, 9 runs (spin-polarised): from 8 s (5 atoms, 5×5×5 k-mesh) to 24 s (10 atoms, 216 k-points, light settings) on 4 vCPUs (AMD EPYC), summing to 2.1 min.", "r²SCAN single point (10 atoms, 432 k-points, spin-polarised): 13 s on 16 vCPUs (AMD EPYC).", "r²SCAN relaxation (5 atoms, 500 k-points, spin-polarised, 4 steps): 16 s on 4 vCPUs (AMD EPYC).", "r²SCAN relaxation (10 atoms, 6×6×6 k-mesh, spin-polarised, 5 steps): 10 s on 16 vCPUs (Intel Xeon).", "r²SCAN single point with band energies (10 atoms, 432 k-points, bands at 111 k-points, spin-polarised): 20 s on 16 vCPUs (AMD EPYC).", "Together these used 21 vCPU-minutes."]}}